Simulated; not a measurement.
{"formula": "DySI", "space_group": "Pmmn", "property": "dielectric response", "method": {"name": "r²SCAN perturbation theory for the field, and r²SCAN+rVV10 finite displacements for the vibrations, at 0 K", "program": "our DFT code", "known_error": "In our tests against measurements, in r²SCAN, electronic permittivities of main-group and closed-shell compounds were typically 4% too high (65 crystals), and static ones under 20 were 4% off (85, mostly measured at room temperature), but no tested crystal had 4f in the core without being an oxide."}, "notes": ["The indices and the reflectance, at normal incidence, hold well below the gap and above the vibrations, and the polarisability is by Clausius and Mossotti's relation. A single permittivity is a mean over directions, and the single index and the reflectance follow from the mean electronic permittivity. The principal indices are listed lowest first, and the birefringence is their spread.", "Tensors have x along a and y in the plane of a and b, and a Born tensor is that of the atom at its site's listed position, with a row for each direction of the field.", "The listed frequencies are harmonic, at Γ and transverse, with each degenerate set given once. Stability away from Γ wasn't calculated.", "The values leave out spin–orbit coupling.", "The remaining notes are on the crystal's structure and ground state.", "Dy is calculated as trivalent, with its 4f electrons held in the core, so their moment and levels are left out. Its PAW file is pslibrary's, regenerated with an added f projector that was set by agreement with VASP.", "The gap in r²SCAN+rVV10 is usually too narrow, but the 4f levels that are left out, above all Pr's and Tb's, can really lie inside a wide gap, and make the real one narrower still.", "With spin–orbit coupling a gap in r²SCAN+rVV10 is usually too narrow, so it needn't be nearer the real one than the gap without.", "The ground state's values with spin–orbit coupling are our DFT code's without it, plus the changes that VASP finds in r²SCAN, since our DFT code can't add it with our PAW files that hold 4f electrons in the core."], "caution": "The crystal's structure or ground state is in some doubt; see the notes after the results.", "values": {"static_permittivity": 9.15, "electronic_permittivity": 4.6, "ionic_permittivity": 4.56, "refractive_index": 2.14, "principal_refractive_indices": [2.024, 2.155, 2.247], "birefringence": 0.223, "reflectance_below_the_gap": 0.132, "electronic_polarisability_Å3_per_formula_unit": 13.2, "static_permittivity_tensor": [[11.6, 0, 0], [0, 10.4, 0], [0, 0, 5.44]], "electronic_permittivity_tensor": [[5.05, 0, 0], [0, 4.64, 0], [0, 0, 4.1]], "born_charges_e": [{"site": "Dy", "mean": 3.64, "tensor": [[4.25, 0, 0], [0, 4.02, 0], [0, 0, 2.63]]}, {"site": "S", "mean": -2.49, "tensor": [[-2.46, 0, 0], [0, -3.6, 0], [0, 0, -1.41]]}, {"site": "I", "mean": -1.15, "tensor": [[-1.8, 0, 0], [0, -0.42, 0], [0, 0, -1.22]]}], "infrared_active_frequencies_cm-1": [37, 96, 138, 198, 245, 247], "permittivity_that_each_adds": [0.59, 1.12, 0.2, 1.07, 0.25, 1.32], "other_optical_frequencies_cm-1": [45, 57, 69, 87, 104, 160, 215, 234, 314], "highest_polar_longitudinal_frequency_cm-1": 337}, "structure": {"origin_choice": 2, "cell": {"a": 4.158, "b": 5.33, "c": 9.15}, "sites": [["Dy", "2a", 0.25, 0.25, 0.1219], ["S", "2b", 0.25, 0.75, 0.0717], ["I", "2b", 0.25, 0.75, 0.6379]], "relaxed_in": "r²SCAN+rVV10", "starting_structure": "a calculated one from the Materials Project"}, "ground_state": {"method": "r²SCAN+rVV10", "program": "our DFT code", "energy_above_hull_meV_per_atom": 0, "magnetic_order_without_4f_moments": "none"}, "notes_on_the_results": {"notes": ["Light that passes straight through the layers has indices of 2.155 and 2.247, which differ by 0.092.", "For a field straight across the layers the static permittivity is 5.44. Of the 4.56 that the ions add to the mean permittivity, 1.32 comes from the vibration at 247 cm⁻¹ (kinetic energy 85% S and 15% Dy), 1.12 from that at 96 cm⁻¹ (60% I and 37% Dy) and 1.07 from that at 198 cm⁻¹ (87% S and 12% Dy). The lowest vibration that adds 0.1 or more is at 37 cm⁻¹ (60% I and 34% Dy), and adds 0.59. The polar vibrations' mean frequency, weighted by what each adds and taken over inverse squares, is 86 cm⁻¹.", "The lowest optical vibration's kinetic energy is 60% I and 34% Dy, and the highest one's 96% S.", "The structure's symmetry forbids piezoelectricity.", "The remaining notes are on the crystal's structure and ground state.", "The ground state's band edges weren't searched for again with spin–orbit coupling, so its gap with that may be too wide."]}, "run_times": {"this_property": ["Our DFT code, r²SCAN+rVV10 finite-difference Γ-point phonons with their ground state (6 atoms, 105 k-points): 1.8 min on 16 vCPUs (AMD EPYC).", "Our DFT code, r²SCAN DFPT permittivity and Born charges with their ground state (6 atoms, 105 k-points, 192-point k-mesh for the field's response in a reduced basis, 480-point k-mesh for the sum of the electric susceptibility): 70 s on 16 vCPUs (AMD EPYC).", "Together these used 47 vCPU-minutes."]}}